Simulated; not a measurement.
{"formula": "Sc2Si2O7", "space_group": "Fd-3m", "property": "vacancy", "of": {"defect": "O vacancy", "site": ["O", "48f", 0.4261, 0.125, 0.125], "charge": 0}, "method": {"name": "r²SCAN supercell, relaxed in a fixed cell", "program": "dft", "known_error": "In 25 pure metals the vacancy's energy was 0.3 eV from the measured one on average and up to 1.1 eV off, and O's in twelve oxides 0.8 eV and up to 1.9; no alloy or metallic compound was checked, and of magnetic compounds only two oxides, whose O vacancies were 0.3 and 0.9 eV too high."}, "notes": ["It is in a supercell of 132 atoms that repeats every 11.4 Å.", "In the compound the chemical potential of O is at most its element's, and wherever it is lower, the vacancy costs less by as much.", "Only the neutral defect was calculated, though in a crystal with a gap a charged one may cost less.", "An element's sites are numbered in the order in which the structure lists them.", "The remaining notes are on the crystal's structure and ground state.", "The measured crystal that matches it was made under high pressure, and may be only metastable at normal pressure.", "A real form can lie above another if it is made at high pressure or temperature. DFT can also misrank two forms, as r²SCAN puts rutile above anatase, and hcp Co above bcc.", "The gap in r²SCAN is typically 20 to 30% too narrow, by our tests."], "caution": "The crystal's structure or ground state is in some doubt; see the notes after the results.", "values": {"formation_energy_with_its_atom_put_in_its_element_eV": 6.83, "the_same_with_no_atom_moved_eV": 6.94, "element_as": "O₂ molecules", "change_of_net_moment_muB": 0.0}, "structure": {"origin_choice": 2, "cell": {"a": 9.286}, "sites": [["Sc", "16c", 0, 0, 0], ["Si", "16d", 0.5, 0.5, 0.5], ["O", "8a", 0.125, 0.125, 0.125], ["O", "48f", 0.4261, 0.125, 0.125]], "relaxed_in": "r²SCAN", "starting_structure": "a measured one from the Crystallography Open Database"}, "ground_state": {"method": "r²SCAN", "program": "dft", "energy_above_hull_meV_per_atom": 68, "magnetic_order": "none"}, "notes_on_the_results": {"notes": ["Of the sites that DFT relaxed, the cheapest is O2.", "Relaxing moves the nearest atoms: 2 Si by 0.07 Å inwards.", "The crystal's gap in r²SCAN is 4.32 eV, and the vacancy leaves 2.0 electrons in it, about 2.4 eV above the valence band.", "A learned potential (PET-OMat) gave DFT its first guess, and found no other low minimum by pushing the atoms around this vacancy. DFT also started from the undistorted crystal, and that gave the form that counts. Also relaxed: O2 from its first guess, 1.35 eV higher (its largest move is Sc's 0.33 Å and its highest filled level lies about 4.1 eV above the valence band). A further site was relaxed only with that potential, which can't rule out O1.", "The remaining notes are on the crystal's structure and ground state.", "The crystal lies 68 meV per atom above another structure of this formula, a measured one (COD 1528085) in space group C2/m."]}, "run_times": {"this_property": ["The learned potential PET-OMat, relaxations of a supercell with a vacancy (131 atoms, 2 defect positions): 1.9 min on 16 vCPUs (AMD EPYC).", "r²SCAN relaxation in a fixed cell, 3 runs (5 k-points): from 47 s (132 atoms, 5 steps) to 1.7 min (131 atoms, 12 steps) on 16 vCPUs (AMD EPYC), summing to 3.9 min.", "r²SCAN single point, 7 runs: from 29 s (131 atoms, 5 k-points) to 2.4 min (131 atoms, 5 k-points, spin-polarised) on 16 vCPUs (AMD EPYC), summing to 9.2 min.", "r²SCAN single point, 2 runs (22 atoms): 9 s (30 k-points) and 14 s (108 k-points) on 4 vCPUs (AMD EPYC).", "Together these used 4.0 vCPU-hours.", "Its runs, timed or not, include those on the perfect crystal, but not any shared ones behind its element's energy."]}}